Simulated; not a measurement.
{"material": "amorphous Si₀.₉Sc₀.₁O₁.₉₅ on monolayer WS₂", "family": "amorphous insulators on monolayer channels", "design": {"channel": "WS2", "host": "Si", "guest": "Sc", "share": 0.1, "nitrogen": 0}, "what": "one periodic stack of amorphous Si₀.₉Sc₀.₁O₁.₉₅ and monolayer WS₂, with two interfaces", "formula": "Sc4W12H8O88S24Si39", "method": "A stack is periodic, with one perfect trigonal prismatic sheet of 12 formula units between the two faces of a film of the insulator. The film was melted and quenched alone by the learned potential PET-MAD, with every mass set to 25 u, and four hydrogens on each face, which extra anions balance (two H₂O in an oxide). Restraints kept it within 21 Å, the anions apart, and each hydrogen on an anion near its face. That potential, with D3's dispersion, laid the sheet on the film and set the stack's height. Then r²SCAN+rVV10 relaxed its atoms for up to about eight steps at Γ, and r²SCAN at one other k-point lined up the sheet and the film's middle by the potentials at their atoms. The insulator's edges are medians over 6 cells of the glass alone, which PET-MAD quenched and r²SCAN relaxed. They are from PBE0 with 1/ε∞ of exact exchange, in one snapshot of PET-MAD's zero-point and 300 K vibrations. The sheet is cut from the 2H crystal, as r²SCAN+rVV10 relaxes that. Its edges are the free sheet's in HSE06, each moved as spin–orbit coupling moves r²SCAN's. The code is our DFT code, but for the crystal, the spin–orbit shifts and the glass's ε∞, which are VASP's.", "check_against_measurements": {"summary": "This method failed its check, against 20 barriers for holes by photoemission on MoS₂ and WS₂ of one or more layers. A change of insulator was 1.31 eV off (root mean square), where 0.5 was allowed and predicting no change gives 1.28. The values were 1.0 eV off, and the worst, one each of TiO₂ and ZnO, 2.5 eV. Three changes of channel on silica were 0.95 eV off, against 0.57. Six conduction edges by internal photoemission were from 0.4 eV too low to 1.4 eV too high. These figures are from before hydrogen was tethered to the anions in the melt. The channel's gap, which the barrier for electrons subtracts, is unchecked, as are the density, the permittivity and the bonds.", "properties": {}}, "caveats": ["The barriers rest on the dipoles of the film's faces, which the potential and the assumed amount of hydrogen set, and the standard errors leave that out. The potential feels no long-range field, and nothing keeps a film unpolarised. So a stack's barriers are for the film's middle, between faces whose own can differ by 2 eV. An insulator that is grown on a sheet may meet it quite differently, and its screening of the sheet's gap isn't included.", "A stack has a gap if r²SCAN gives it over 0.3 eV at its one k-point. The others are averaged in, and the mean is unsound if they are the majority.", "By our own rule, a cell is partly crystallised if its cations' strongest Bragg peak is over half a perfect crystal's. Glassy ones have 0.15 to 0.4 of it, and some lie between.", "The hybrid's gaps of these glasses can miss those of real films by about 2 eV either way. Silica's is 9.9 eV against a measured 8.9 (Afanas'ev and Stesmans, 2000).", "The quick quench leaves defects in some films, such as molecules of water, or silicon with under four anions."], "against_photoemission": "This very pair wasn't compared. In the check's SiO₂ on monolayer WS₂, the barrier for holes is 0.97 eV above one group's measured value. In the check's SiO₂ on multilayer WS₂, the insulator's conduction edge over the channel's valence edge is 0.59 eV above one group's measured value, and the barrier for holes is 0.85 eV above one group's measured value. This design may miss by another amount.", "this_stack": {"electron_barrier_ev": 1.742, "hole_barrier_ev": 5.295, "r2scan_gap_at_one_k_point_ev": 2.443}, "mean_of_all_stacks": {"electron_barrier_ev": 2.662, "hole_barrier_ev": 4.376, "percent_with_a_gap": 93.75}, "partly_crystallised": false, "strongest_bragg_peak_of_the_cations": 0.205, "closest_pair_across_without_hydrogen": {"atoms": "S–O", "angstrom": 3.01}, "hydrogens_on_no_anion": 0, "oxygens_with_two_or_more_hydrogens": 0, "silicons_with_under_four_anions": 0, "quench_ps": 13.8, "structure_from_learned_potential": {"lattice_angstrom": [[10.97, 0.0, 0.0], [-5.485, 9.5, 0.0], [0.0, 0.0, 28.247]], "sites_fractional": [["W", 0.1636, 0.6794, 0.0619], ["S", 0.8313, 0.3467, 0.0061], ["S", 0.8298, 0.3449, 0.1166], ["W", 0.331, 0.012, 0.0609], ["S", 0.9964, 0.6786, 0.0068], ["S", 0.9967, 0.6804, 0.1166], ["W", 0.163, 0.1787, 0.0604], ["S", 0.8301, 0.8449, 0.0056], ["S", 0.8302, 0.8459, 0.1163], ["W", 0.3305, 0.5127, 0.0613], ["S", 0.9968, 0.1798, 0.0055], ["S", 0.9972, 0.1778, 0.1161], ["W", 0.497, 0.8456, 0.0609], ["S", 0.163, 0.513, 0.0069], ["S", 0.1638, 0.512, 0.1167], ["W", 0.4973, 0.3456, 0.0612], ["S", 0.1637, 0.0115, 0.0056], ["S", 0.1635, 0.0124, 0.1154], ["W", 0.6632, 0.6788, 0.0612], ["S", 0.3305, 0.3462, 0.0058], ["S", 0.3292, 0.3448, 0.116], ["W", 0.8301, 0.0119, 0.0608], ["S", 0.4963, 0.6784, 0.0057], ["S", 0.4967, 0.6795, 0.1164], ["W", 0.6638, 0.1788, 0.061], ["S", 0.329, 0.8445, 0.0058], ["S", 0.3312, 0.8464, 0.1165], ["W", 0.83, 0.512, 0.0618], ["S", 0.4972, 0.1791, 0.0059], ["S", 0.4968, 0.1787, 0.1164], ["W", 0.996, 0.8454, 0.0611], ["S", 0.6645, 0.5123, 0.0061], ["S", 0.6634, 0.5125, 0.1168], ["W", 0.9965, 0.3449, 0.0615], ["S", 0.6635, 0.0125, 0.0055], ["S", 0.6639, 0.0123, 0.1163], ["O", 0.9922, 0.1183, 0.5727], ["Si", 0.3464, 0.1771, 0.6432], ["Si", 0.6223, 0.4753, 0.5043], ["O", 0.4239, 0.7873, 0.7458], ["O", 0.1563, 0.4503, 0.9023], ["O", 0.9422, 0.8619, 0.7521], ["Si", 0.9433, 0.4521, 0.3398], ["O", 0.3762, 0.0457, 0.6023], ["O", 0.7226, 0.0468, 0.335], ["Si", 0.3744, 0.7318, 0.2898], ["Si", 0.9487, 0.3907, 0.2391], ["O", 0.0059, 0.7613, 0.8282], ["O", 0.619, 0.8168, 0.6824], ["Si", 0.88, 0.2522, 0.7166], ["O", 0.9068, 0.7427, 0.5241], ["O", 0.6128, 0.7757, 0.3633], ["Si", 0.2996, 0.5504, 0.5555], ["Si", 0.9255, 0.1911, 0.5383], ["O", 0.6473, 0.6345, 0.4967], ["O", 0.9548, 0.6875, 0.4378], ["Si", 0.8742, 0.8168, 0.2604], ["O", 0.2687, 0.0873, 0.6858], ["O", 0.7254, 0.8242, 0.5608], ["Si", 0.6032, 0.5607, 0.2504], ["Sc", 0.6207, 0.7192, 0.6215], ["O", 0.6503, 0.4432, 0.2476], ["Si", 0.6771, 0.8888, 0.3198], ["O", 0.2689, 0.7953, 0.3019], ["O", 0.1919, 0.1535, 0.5149], ["O", 0.6542, 0.1591, 0.607], ["Si", 0.5225, 0.3127, 0.8079], ["O", 0.3149, 0.6721, 0.5155], ["O", 0.053, 0.6406, 0.9066], ["O", 0.4343, 0.7232, 0.8354], ["Si", 0.0868, 0.7147, 0.4051], ["Si", 0.7853, 0.782, 0.5146], ["O", 0.4719, 0.9747, 0.808], ["O", 0.9066, 0.3021, 0.362], ["Sc", 0.5378, 0.814, 0.532], ["O", 0.2991, 0.6632, 0.239], ["O", 0.9915, 0.5208, 0.2045], ["O", 0.5344, 0.3124, 0.7491], ["O", 0.7745, 0.0782, 0.516], ["O", 0.7812, 0.2996, 0.2527], ["O", 0.1489, 0.6218, 0.8346], ["O", 0.667, 0.5796, 0.6337], ["Si", 0.9837, 0.5442, 0.72], ["O", 0.555, 0.2325, 0.3072], ["O", 0.2602, 0.8786, 0.5245], ["Si", 0.5115, 0.0197, 0.6181], ["O", 0.5677, 0.5689, 0.306], ["O", 0.2778, 0.4199, 0.5245], ["O", 0.5418, 0.842, 0.2835], ["O", 0.9035, 0.304, 0.5676], ["O", 0.8813, 0.2786, 0.6596], ["O", 0.1802, 0.8755, 0.2116], ["O", 0.434, 0.2564, 0.3852], ["O", 0.0304, 0.2599, 0.4927], ["Si", 0.9195, 0.627, 0.4917], ["O", 0.2121, 0.0055, 0.2929], ["Si", 0.5061, 0.8484, 0.7964], ["O", 0.4977, 0.8984, 0.5839], ["O", 0.4612, 0.5136, 0.219], ["O", 0.1144, 0.9569, 0.5796], ["Si", 0.1182, 0.7431, 0.8597], ["O", 0.4057, 0.1626, 0.8297], ["O", 0.2588, 0.8959, 0.8662], ["O", 0.0517, 0.6142, 0.5109], ["O", 0.045, 0.574, 0.3755], ["O", 0.2614, 0.2198, 0.6045], ["O", 0.2194, 0.7513, 0.4403], ["O", 0.5822, 0.8815, 0.4671], ["Si", 0.2503, 0.9189, 0.3299], ["O", 0.9945, 0.4081, 0.7391], ["Si", 0.1634, 0.9975, 0.237], ["O", 0.7976, 0.4506, 0.3269], ["O", 0.2173, 0.9451, 0.7793], ["O", 0.3956, 0.0126, 0.3573], ["Si", 0.6979, 0.3462, 0.7521], ["O", 0.8335, 0.903, 0.4744], ["Si", 0.0519, 0.8213, 0.7733], ["Si", 0.1891, 0.2851, 0.4902], ["Si", 0.7477, 0.9889, 0.4664], ["Si", 0.5094, 0.1777, 0.3611], ["O", 0.0529, 0.5702, 0.6672], ["Si", 0.2126, 0.7316, 0.4971], ["Si", 0.6337, 0.4313, 0.612], ["O", 0.4928, 0.968, 0.6722], ["O", 0.0273, 0.4785, 0.2895], ["O", 0.9023, 0.1229, 0.7267], ["Si", 0.8088, 0.2952, 0.613], ["Si", 0.4702, 0.8179, 0.692], ["O", 0.9503, 0.7285, 0.275], ["Si", 0.7686, 0.1579, 0.378], ["O", 0.7793, 0.4256, 0.6123], ["Si", 0.4152, 0.3624, 0.42], ["O", 0.2543, 0.3071, 0.4375], ["O", 0.008, 0.2902, 0.2217], ["O", 0.6924, 0.3557, 0.8115], ["O", 0.9116, 0.3738, 0.868], ["O", 0.505, 0.3767, 0.4668], ["O", 0.7257, 0.2207, 0.7362], ["O", 0.6687, 0.8989, 0.7887], ["Si", 0.1917, 0.6412, 0.6354], ["Sc", 0.0935, 0.6923, 0.2432], ["O", 0.0609, 0.695, 0.7449], ["O", 0.9969, 0.9584, 0.2336], ["Sc", 0.8043, 0.9235, 0.7407], ["Si", 0.0611, 0.5088, 0.8783], ["Si", 0.2304, 0.9083, 0.5787], ["Si", 0.3392, 0.9955, 0.8193], ["O", 0.1845, 0.5313, 0.5944], ["O", 0.6428, 0.1908, 0.3903], ["O", 0.4571, 0.6294, 0.5759], ["O", 0.1278, 0.8424, 0.3689], ["O", 0.4655, 0.5103, 0.3932], ["O", 0.5779, 0.4184, 0.5573], ["O", 0.5058, 0.4378, 0.8307], ["O", 0.2633, 0.1588, 0.2182], ["Si", 0.6945, 0.3576, 0.2831], ["Si", 0.5003, 0.6136, 0.3491], ["O", 0.361, 0.6162, 0.3286], ["Si", 0.1376, 0.113, 0.5695], ["O", 0.8105, 0.8826, 0.2991], ["O", 0.8134, 0.4871, 0.724], ["O", 0.1907, 0.7729, 0.6098], ["O", 0.3405, 0.6918, 0.662], ["O", 0.7291, 0.7096, 0.2308], ["O", 0.7716, 0.4817, 0.4926], ["O", 0.51, 0.3014, 0.6413], ["O", 0.809, 0.0934, 0.4221], ["H", 0.33, 0.6059, 0.2223], ["H", 0.9755, 0.1984, 0.235], ["H", 0.3963, 0.413, 0.2192], ["H", 0.254, 0.1716, 0.1849], ["H", 0.8367, 0.377, 0.8503], ["H", 0.4148, 0.4295, 0.8336], ["H", 0.3318, 0.6773, 0.8344], ["H", 0.2522, 0.5209, 0.9089]]}, "structure_after_r2scan": {"lattice_angstrom": [[10.97, 0.0, 0.0], [-5.485, 9.5, 0.0], [0.0, 0.0, 28.247]], "sites_fractional": [["W", 0.1301, 0.6779, 0.0601], ["S", 0.7975, 0.3448, 0.0043], ["S", 0.7964, 0.3429, 0.1155], ["W", 0.2973, 0.0105, 0.0594], ["S", 0.9628, 0.6772, 0.0047], ["S", 0.9634, 0.6784, 0.1157], ["W", 0.1299, 0.1773, 0.0591], ["S", 0.7967, 0.8435, 0.0038], ["S", 0.7962, 0.8443, 0.1151], ["W", 0.2971, 0.5108, 0.0594], ["S", 0.9635, 0.178, 0.0037], ["S", 0.9631, 0.176, 0.1148], ["W", 0.4635, 0.8439, 0.0591], ["S", 0.1292, 0.5114, 0.0049], ["S", 0.1317, 0.5107, 0.1151], ["W", 0.4639, 0.3438, 0.0596], ["S", 0.1298, 0.0099, 0.0039], ["S", 0.1303, 0.0109, 0.1145], ["W", 0.6302, 0.6772, 0.0596], ["S", 0.2975, 0.3442, 0.0038], ["S", 0.2966, 0.3436, 0.1149], ["W", 0.7968, 0.0105, 0.0592], ["S", 0.4635, 0.6769, 0.0037], ["S", 0.4636, 0.6779, 0.1149], ["W", 0.6303, 0.1773, 0.0595], ["S", 0.2958, 0.8432, 0.0038], ["S", 0.2986, 0.8446, 0.115], ["W", 0.7971, 0.5107, 0.0602], ["S", 0.4638, 0.1774, 0.0039], ["S", 0.4638, 0.1769, 0.1152], ["W", 0.9627, 0.8438, 0.0597], ["S", 0.631, 0.5104, 0.0043], ["S", 0.63, 0.5107, 0.1154], ["W", 0.9634, 0.3438, 0.06], ["S", 0.6302, 0.0111, 0.0036], ["S", 0.6302, 0.0103, 0.1148], ["O", 0.0025, 0.1176, 0.573], ["Si", 0.3579, 0.1771, 0.6431], ["Si", 0.6287, 0.4738, 0.5039], ["O", 0.4339, 0.7872, 0.7475], ["O", 0.1914, 0.469, 0.9009], ["O", 0.9532, 0.8657, 0.7533], ["Si", 0.9479, 0.4504, 0.34], ["O", 0.3904, 0.0452, 0.6018], ["O", 0.7254, 0.0429, 0.3363], ["Si", 0.3766, 0.7277, 0.2893], ["Si", 0.954, 0.3894, 0.2395], ["O", 0.0189, 0.7668, 0.8298], ["O", 0.6311, 0.8206, 0.684], ["Si", 0.8918, 0.257, 0.7164], ["O", 0.9119, 0.7414, 0.5255], ["O", 0.6136, 0.7712, 0.3639], ["Si", 0.3054, 0.5462, 0.5558], ["Si", 0.9327, 0.1881, 0.5388], ["O", 0.6539, 0.6333, 0.4967], ["O", 0.9633, 0.69, 0.4392], ["Si", 0.8778, 0.8141, 0.2617], ["O", 0.2807, 0.0824, 0.6847], ["O", 0.7292, 0.8216, 0.5612], ["Si", 0.6078, 0.5574, 0.2504], ["Sc", 0.6222, 0.7187, 0.6223], ["O", 0.6546, 0.4395, 0.2478], ["Si", 0.6788, 0.885, 0.3205], ["O", 0.2712, 0.791, 0.302], ["O", 0.1999, 0.1501, 0.5151], ["O", 0.6665, 0.1578, 0.6093], ["Si", 0.5356, 0.3183, 0.8075], ["O", 0.3194, 0.6683, 0.5163], ["O", 0.0731, 0.6466, 0.907], ["O", 0.4539, 0.7362, 0.8378], ["Si", 0.0925, 0.7131, 0.4055], ["Si", 0.7906, 0.7803, 0.5153], ["O", 0.484, 0.9824, 0.8069], ["O", 0.9109, 0.3002, 0.3624], ["Sc", 0.5423, 0.8113, 0.532], ["O", 0.3015, 0.6612, 0.2385], ["O", 0.9909, 0.5191, 0.2056], ["O", 0.5454, 0.3162, 0.7485], ["O", 0.7808, 0.075, 0.517], ["O", 0.7873, 0.2956, 0.254], ["O", 0.168, 0.6332, 0.8339], ["O", 0.6731, 0.5807, 0.6321], ["Si", 0.9947, 0.5483, 0.7211], ["O", 0.5607, 0.2292, 0.3075], ["O", 0.272, 0.8781, 0.5249], ["Si", 0.5233, 0.0181, 0.6196], ["O", 0.5725, 0.5656, 0.3063], ["O", 0.2805, 0.4152, 0.5246], ["O", 0.5439, 0.8395, 0.2842], ["O", 0.912, 0.3026, 0.5675], ["O", 0.898, 0.2875, 0.6593], ["O", 0.1826, 0.8751, 0.2125], ["O", 0.4384, 0.2518, 0.3854], ["O", 0.0354, 0.2536, 0.4926], ["Si", 0.9261, 0.6273, 0.4926], ["O", 0.218, 0.0049, 0.2934], ["Si", 0.5195, 0.8566, 0.7973], ["O", 0.5129, 0.895, 0.5869], ["O", 0.4662, 0.5137, 0.2196], ["O", 0.1262, 0.9555, 0.5802], ["Si", 0.1342, 0.7504, 0.8605], ["O", 0.4185, 0.1696, 0.8298], ["O", 0.2733, 0.9045, 0.8666], ["O", 0.058, 0.6146, 0.5124], ["O", 0.0477, 0.5707, 0.3767], ["O", 0.2718, 0.2185, 0.6045], ["O", 0.2248, 0.747, 0.4409], ["O", 0.5893, 0.8796, 0.4676], ["Si", 0.255, 0.9162, 0.3297], ["O", 0.0038, 0.4114, 0.7402], ["Si", 0.1659, 0.997, 0.2376], ["O", 0.802, 0.4486, 0.3273], ["O", 0.2284, 0.9501, 0.7799], ["O", 0.401, 0.0082, 0.3573], ["Si", 0.7084, 0.3489, 0.7512], ["O", 0.8403, 0.9016, 0.4751], ["Si", 0.0632, 0.8258, 0.7749], ["Si", 0.1945, 0.28, 0.49], ["Si", 0.7547, 0.9879, 0.4669], ["Si", 0.5143, 0.1735, 0.361], ["O", 0.0686, 0.5764, 0.6689], ["Si", 0.2186, 0.7294, 0.4976], ["Si", 0.6421, 0.4321, 0.6112], ["O", 0.5003, 0.9676, 0.6739], ["O", 0.033, 0.4778, 0.2901], ["O", 0.9145, 0.1274, 0.7256], ["Si", 0.8196, 0.2972, 0.6132], ["Si", 0.4814, 0.8194, 0.694], ["O", 0.9552, 0.7278, 0.277], ["Si", 0.7733, 0.156, 0.3785], ["O", 0.7876, 0.426, 0.6112], ["Si", 0.4201, 0.3589, 0.4195], ["O", 0.2593, 0.302, 0.4376], ["O", 0.0198, 0.2941, 0.2231], ["O", 0.705, 0.359, 0.8104], ["O", 0.9432, 0.3795, 0.8675], ["O", 0.5114, 0.3762, 0.4663], ["O", 0.7355, 0.2235, 0.7343], ["O", 0.6824, 0.9101, 0.7883], ["Si", 0.2056, 0.6417, 0.6366], ["Sc", 0.0967, 0.6916, 0.2431], ["O", 0.0692, 0.6984, 0.7463], ["O", 0.9992, 0.9566, 0.2354], ["Sc", 0.8163, 0.9285, 0.7412], ["Si", 0.0885, 0.52, 0.8784], ["Si", 0.2434, 0.9084, 0.5793], ["Si", 0.3515, 0.0023, 0.8195], ["O", 0.1943, 0.5288, 0.596], ["O", 0.647, 0.1881, 0.3912], ["O", 0.4641, 0.6246, 0.5749], ["O", 0.1342, 0.8408, 0.3696], ["O", 0.4669, 0.5056, 0.3927], ["O", 0.5834, 0.415, 0.5567], ["O", 0.5194, 0.4449, 0.8289], ["O", 0.2625, 0.1584, 0.219], ["Si", 0.6999, 0.3549, 0.2832], ["Si", 0.5027, 0.6095, 0.3485], ["O", 0.3632, 0.6115, 0.3279], ["Si", 0.1473, 0.1107, 0.5698], ["O", 0.8122, 0.8784, 0.3003], ["O", 0.8238, 0.49, 0.7228], ["O", 0.2066, 0.7729, 0.6098], ["O", 0.3563, 0.6918, 0.6624], ["O", 0.7343, 0.7069, 0.2318], ["O", 0.7787, 0.4813, 0.4927], ["O", 0.5206, 0.3024, 0.6412], ["O", 0.8151, 0.0934, 0.4231], ["H", 0.3336, 0.6085, 0.2198], ["H", 0.9804, 0.1965, 0.2314], ["H", 0.4012, 0.4136, 0.2168], ["H", 0.242, 0.1741, 0.187], ["H", 0.8645, 0.3808, 0.8523], ["H", 0.4313, 0.4288, 0.8414], ["H", 0.3513, 0.6851, 0.8364], ["H", 0.282, 0.5416, 0.9119]]}, "definitions": "The barrier for holes is the channel's valence edge less the insulator's, and that for electrons is the insulator's conduction edge less the channel's. By our own rule, the glass's valence edge passes over one filled level for every 20 anions, which in oxides usually puts it 0.2 to 0.7 eV under the highest, and with nitrogen can put it further. Its conduction edge passes over up to as many empty levels that are spread over fewer than ten atoms.", "run_times": ["r²SCAN and HSE06 on the channel in our DFT code, 2 runs (3 to 12 atoms): 22 to 28 s each on 16 vCPUs (AMD EPYC, Intel Xeon).", "melt, quench and vibrations of the glass with PET-MAD, 6 runs (115 atoms): 929 to 3,135 s each on 4 vCPUs (AMD EPYC, Intel Xeon).", "r²SCAN relaxation of the glass in our DFT code, 6 runs (115 atoms): 183 to 496 s each on 16 vCPUs (AMD EPYC, Intel Xeon).", "levels of the glass in our DFT code, once with HSE06 and twice with dielectric-dependent PBE0, 6 runs (115 atoms): 244 to 432 s each on 16 vCPUs (AMD EPYC, Intel Xeon).", "melt and quench of the film with PET-MAD, 16 runs (139 atoms): 1,006 to 2,471 s each on 4 vCPUs (AMD EPYC, Intel Xeon).", "relaxation of the sheet on the film with PET-MAD and D3, 16 runs (175 atoms): 314 to 818 s each on 4 vCPUs (AMD EPYC, Intel Xeon).", "r²SCAN+rVV10 relaxation of the stack in our DFT code, 16 runs (175 atoms): 59 to 220 s each on 16 vCPUs (AMD EPYC, Intel Xeon)."]}